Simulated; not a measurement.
{"formula": "CeSn3", "space_group": "Pm-3m", "property": "the elastic constants, and the bulk, shear and Young's moduli", "method": {"name": "small strains, starting from the crystal as relaxed in r²SCAN", "program": "our DFT code", "run_in": "r²SCAN", "as_run": ["Our DFT code strained the relaxed crystal, in r²SCAN."], "in_general": "The cell is strained slightly along each independent direction, its atoms are relaxed, and the elastic constants are read from the stresses, in the ground state's own method and magnetic order. The moduli are Hill's means for a dense polycrystal at 0 K. They say how a perfect crystal gives at first, and nothing of when it yields or breaks. Our DFT code, VASP or ABINIT gives the forces and stresses, and our own scripts fit the constants to them. Outside our DFT code they also relax the atoms, and they correct VASP's stress for its cutoff."}, "notes": ["Our DFT code strained the relaxed crystal, in r²SCAN."], "caution": "Some of these results are doubtful; see the notes after them.", "structure": {"cell": {"a": 4.737}, "sites": [["Ce", "1a", 0, 0, 0], ["Sn", "3c", 0, 0.5, 0.5]], "relaxed_in": "r²SCAN", "starting_structure": "a measured one from the Crystallography Open Database"}, "values": {"bulk_modulus_in_GPa": null, "shear_modulus_in_GPa": null, "Young's_modulus_in_GPa": null}, "notes_on_the_results": {"notes": ["Stiffness: no reliable result. A strained cell lies 7.0 meV per atom higher than it would if its stress were linear in the strain, so the stresses give no reliable elastic constants. That can happen where a strain lets an open shell's orbitals or spins settle into another state, or where the crystal is near an instability.", "A linear fit to the stresses all the same gives, in GPa, C₁₁ = 79.7, C₁₂ = 54.1, C₄₄ = 31.3 (atoms relaxed under strains of about 2%, averaged over magnetic domains). Hill's mean of those gives a bulk modulus of 62.6 GPa and a shear modulus of 21.9 GPa. These numbers may be far off, and don't count as results."]}, "run_times": {"this_calculation": ["Our DFT code, r²SCAN relaxation in a fixed cell for the elastic constants, 5 runs (8 atoms, 1,500 k-points, spin-polarised, 1 step): 2.5 to 7.4 min each on 16 vCPUs (AMD EPYC), summing to 21 min."]}}